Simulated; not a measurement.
{"property": "XPS core-level shifts at a defect", "host": "α-quartz SiO₂", "formula": "SiO2", "space_group": "P3_221", "defect": "Zr on a site of Si next to an interstitial Na", "symbol": "Zr_Si–Na_i(+1)", "charge": 1, "series": ["Core-level shifts of Zr in α-quartz SiO₂", "Core-level shifts of Na in α-quartz SiO₂", "Core-level shifts of the host's atoms around a guest on a site of Si next to an interstitial Na in α-quartz SiO₂"], "method": "Every value is calculated by DFT, and not measured, in the plane-wave PAW program VASP 6.6.1. The cell has 144 sites, on a lattice from r²SCAN in our DFT code, with one mean-value k-point, a cutoff of 410 eV, a finer grid for the density than usual and the PAW files Na_pv, O, Si_GW and Zr_sv. The start is the lowest state of this charge in an earlier search of many sites, shapes and spins, in r²SCAN and HSE06. Its relaxation is in the meta-GGA r²SCAN, as a closed shell. That state's bonds, charges and core levels are used to choose at most three atoms, within 5.5 Å of the defect. On that structure, r²SCAN, the screened hybrid HSE06 and the GGA PBEsol give each one's binding energy as the difference of two total energies (ΔSCF), without and with a whole core hole. Its electron leaves the cell, the valence electrons relax, and the atoms and the other core electrons are held. The hole has no spin, and there is no spin–orbit coupling. Such an energy holds a constant of the PAW file, so only its shift is given, from a reference in the same supercell. Our own code aligns each cell with the perfect one by its far atoms' core levels, and takes out the potential of a charged defect's images, as Kumagai and Oba's point charges (Phys. Rev. B 89, 195205) in the crystal's calculated static permittivity. Bader charges are from critic2, with the smooth valence density summed in the whole density's basins, so they can differ from all-electron ones. The warm-ups start from neutral atoms' density, which in a charged cell draws a harmless warning from VASP's mixer (BRMIX).", "definitions": "A positive shift is to a higher binding energy. It's that between two peaks of one sample, with one Fermi level, in the limit of few defects. A defect that moves the Fermi level also moves all the peaks together, which isn't counted. A charged defect's own potential is counted, with no screening by free carriers or by a nearby defect of the other sign. The initial-state part is from the Kohn–Sham core level in the ground state, and the screening part is the rest, which is negative where the electrons screen the hole better than at the reference. The final state is the one that an SCF with a closed shell reached, and there are no satellites, widths or intensities. Few atoms lie beside a dilute defect, so a shift doesn't show that its peak could be seen. A small v is a vacancy.", "lab_check": "This method missed its lab check, whose mark was a mean miss of 25%. On 36 shifts of a host's atom with one or two known bonds changed, r²SCAN's mean miss was 0.63 eV, or 56% of the measured shifts' mean size (59% in HSE06 and 52% in PBEsol). Of the 34 that were measured at 0.3 eV or more, it gave 33 the right sign and 1 almost no shift, but it gave the smaller shift of Si–H in silicon the wrong sign. All are lines of O, C, Si, Ge or As, so no metal's line was checked, and none was measured at a lone defect in a bulk crystal. They are of the same bond at a surface, at an interface or in a film, where its strain, screening and charge differ. Our shift was too large in 13 of the 14 where our defect was charged (mostly O–H), and too small in 15 of the 22 where it was neutral. On 6 shifts between two forms of a guest, mostly in heavily doped or implanted samples, r²SCAN's mean miss was 2.55 eV (89%), with every sign right. Most of that miss is from two shifts in SiO₂ between forms of opposite charge, which it made about 2.5 times too large.", "known_error": "In our tests in r²SCAN, a cell about twice as large moved 35 shifts at 16 charged defects by a mean 0.02 eV (1.5% of their mean size) and at most 0.08, and 12 shifts at 6 neutral ones by a mean 0.04 eV (6%) and at most 0.15, at a deep defect in silicon. A cutoff of 600 eV with harder PAW files for the light elements moved 20 shifts by a mean 0.01 eV (0.7%). Like atoms' core levels in the perfect cells differ by up to 0.04 eV, and mostly by under 0.01, so a shift of under 0.1 eV means little. Searching 61 defects again, with three times the random moves, found a lower state at 7 of their 183 stable charges (4%).", "lines": [{"line": "Zr 3d", "atom": "Zr1", "which": "the defect's own Zr", "neighbours_in_r²SCAN": "4 O at 1.92 to 1.98 Å", "Bader_charge_in_r²SCAN_e": 2.65, "against": "the line of Zr_Si(0) in the same crystal", "shift_eV": {"r²SCAN": 1.13, "HSE06": 1.15, "PBEsol": 1.1}, "agreement_between_methods": "The three methods agree on the sign. They span 0.05 eV, or 4% of their mean size.", "parts_in_r²SCAN_eV": {"initial_state": 1.17, "screening": -0.04}, "alignment_and_images_included_in_r²SCAN_eV": 0.78, "reference_sites_in_r²SCAN": [{"neighbours": "4 O at 1.93 to 1.94 Å", "Bader_charge_e": 2.64}]}, {"line": "Na 1s", "atom": "Na2", "which": "the defect's own Na", "neighbours_in_r²SCAN": "6 O at 2.19 to 2.56 Å and 2 Si at 2.82 to 2.84 Å", "Bader_charge_in_r²SCAN_e": 0.87, "against": "the line of Na_i(+1) in the same crystal", "shift_eV": {"r²SCAN": -0.18, "HSE06": -0.18, "PBEsol": -0.17}, "agreement_between_methods": "The three methods agree on the sign. They span 0.01 eV, or 6% of their mean size.", "parts_in_r²SCAN_eV": {"initial_state": -0.15, "screening": -0.03}, "alignment_and_images_included_in_r²SCAN_eV": 0.06, "reference_sites_in_r²SCAN": [{"neighbours": "6 O at 2.17 to 2.47 Å and 2 Si at 2.80 to 2.81 Å", "Bader_charge_e": 0.87}]}, {"line": "O 1s", "atom": "O6", "which": "the O whose bonds the defect changes most, or one of several such, which is on or near a site of its own, 2.0 Å from the nearest part of the defect", "neighbours_in_r²SCAN": "1 Si at 1.62 Å, 1 Zr at 1.98 Å and 1 Na at 2.37 Å", "Bader_charge_in_r²SCAN_e": -1.49, "against": "the line of O in the perfect crystal", "shift_eV": {"r²SCAN": 0.16, "HSE06": 0.19, "PBEsol": 0.18}, "agreement_between_methods": "The three methods agree on the sign. They span 0.03 eV, or 17% of their mean size.", "parts_in_r²SCAN_eV": {"initial_state": 0.8, "screening": -0.64}, "alignment_and_images_included_in_r²SCAN_eV": 0.85, "reference_sites_in_r²SCAN": [{"neighbours": "2 Si at 1.61 to 1.62 Å", "Bader_charge_e": -1.63}]}], "structure_in_r²SCAN": {"shape": "One Zr lies 0.56 Å from a 4-fold site of Si, with 4 O at 1.92 to 1.98 Å. One Na lies between the sites, with 6 O at 2.19 to 2.56 Å and 2 Si at 2.82 to 2.84 Å. Those two atoms are 3.11 Å apart.", "largest_force_eV_per_Å": 0.03, "triplet_above_the_closed_shell_at_this_structure_and_k_point_eV": 6.46, "nearest_and_most_shifted_atoms": {"columns": "atom, x, y and z (Å from the defect's middle), Bader charge (e), and initial-state shift (eV; Na 1s, O 1s, Si 2p and Zr 3d) from its own site in the perfect crystal, or for one of the defect's own atoms from its reference", "rows": ["Zr1 -1.521 0.033 0.326 +2.65 +1.17", "Na2 1.521 -0.033 -0.326 +0.87 -0.15", "O3 -2.517 -1.361 -0.539 -1.44 +0.44", "O4 -2.535 1.408 1.202 -1.44 +0.44", "O5 -0.358 0.844 -1.046 -1.48 +0.79", "O6 0.004 -0.657 1.385 -1.49 +0.80", "O7 3.366 -1.221 -0.319 -1.64 +1.22", "O8 3.168 1.055 0.887 -1.64 +1.20", "O9 1.830 1.704 -2.155 -1.64 +1.04", "O10 1.853 -1.534 -2.372 -1.64 +1.17", "Si11 4.261 -0.026 0.334 +3.25 +0.99", "Si12 0.340 2.165 -1.675 +3.24 +0.71", "Si13 3.046 -2.272 -1.528 +3.26 +1.03", "O14 -2.874 -1.740 2.571 -1.64 +0.99", "Si15 -2.121 2.571 2.243 +3.25 +0.47", "Si16 -2.157 -2.436 -1.690 +3.25 +0.49", "Si17 0.461 -1.848 -3.176 +3.26 +0.90"]}, "references": {"Na_i(+1)": "One Na lies between the sites, with 6 O at 2.17 to 2.47 Å and 2 Si at 2.80 to 2.81 Å.", "Zr_Si(0)": "One Zr lies on a 4-fold site of Si, with 4 O at 1.93 to 1.94 Å."}, "primitive_cell_Å": ["4.9192 0.0000 0.0000", "-2.4596 4.2602 0.0000", "0.0000 0.0000 5.4160"], "supercell_matrix": [[-2, 1, 0], [-2, -3, 0], [2, 1, 2]], "nearest_image_Å": 13}, "run_times": ["r²SCAN relaxation in VASP, with core levels and a triplet's single point, 3 runs (144 to 145 atoms): 633 to 1,367 s each on 16 vCPUs (AMD EPYC).", "r²SCAN relaxation of the perfect cell in VASP, with core levels (144 atoms): 308 s on 16 vCPUs (AMD EPYC).", "r²SCAN single point in VASP, and its Bader charges in critic2, 4 runs (144 to 145 atoms): 335 to 498 s each on 16 vCPUs (AMD EPYC, Intel Xeon).", "r²SCAN single points without a core hole and with each, in VASP, from a semilocal warm-up, 4 runs (144 to 145 atoms): 286 to 909 s each on 16 vCPUs (AMD EPYC).", "HSE06 single point without a core hole, in VASP, from a semilocal warm-up, 4 runs (144 to 145 atoms): 515 to 844 s each on 16 vCPUs (AMD EPYC, Intel Xeon).", "HSE06 single point with a core hole, in VASP, from a semilocal warm-up, 6 runs (144 to 145 atoms): 591 to 1,162 s each on 16 vCPUs (AMD EPYC, Intel Xeon).", "PBEsol single points without a core hole and with each, in VASP, from a semilocal warm-up, 4 runs (144 to 145 atoms): 176 to 410 s each on 16 vCPUs (AMD EPYC, Intel Xeon).", "PBEsol single point without a core hole, in VASP, from a semilocal warm-up (144 atoms): 79 s on 16 vCPUs (Intel Xeon)."]}